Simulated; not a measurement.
{"formula": "Ca3Pt5Zn6", "space_group": "Pmmn", "property": "relaxed structure and formation energy", "method": {"name": "r²SCAN", "program": "our DFT code", "known_error": "On alloys and other crystals with few anions or none in our tests, it missed measured formation enthalpies by 0.05 eV per atom and volumes by 1.5% on average. Its competing phases and elements may have used any of our builds. Put on one zero, their energies agreed within 0.13 meV per atom in nine of ten, but about one magnetic run in fifty ended in another state."}, "notes": ["A learned potential took the relaxation's first steps, and DFT finished it. No distortion of lower symmetry was looked for, except any that an order of spins or orbitals brings, so the crystal may be unstable against one.", "The values with spin–orbit coupling rest on a further run, with no atom moved. All the others leave it out. In our tests on six compounds, our DFT code and VASP differed by 0.01 eV per atom on average in the coupling's effect on the formation energy.", "The hull is built from a list of measured and predicted phases of these elements, in the same method. Most of those were relaxed by a learned potential and then loosely by DFT, which in a few left the potential's cell as it was.", "In our tests the cohesive energies of 22 transition metals missed by 0.4 eV per atom on average, and a compound carries its elements' errors in proportion.", "The states at the Fermi level are averaged over about 0.1 eV.", "A label such as Ca1 counts that element's sites, in the structure's order.", "The formation energy is relative to fcc Ca, fcc Pt and hcp Zn.", "Our list of phases has no other structure of this formula, so none was compared."], "structure": {"origin_choice": 2, "cell": {"a": 4.238, "b": 12.685, "c": 9.334}, "sites": [["Ca", "2a", 0.25, 0.25, 0.2422], ["Ca", "4e", 0.25, 0.5548, 0.2501], ["Pt", "2a", 0.25, 0.25, 0.7056], ["Pt", "4e", 0.25, 0.1353, 0.9609], ["Pt", "4e", 0.25, 0.59, 0.6335], ["Zn", "2b", 0.25, 0.75, 0.0676], ["Zn", "2b", 0.25, 0.75, 0.4643], ["Zn", "4e", 0.25, 0.0993, 0.52], ["Zn", "4e", 0.25, 0.5677, 0.9111]], "relaxed_in": "r²SCAN", "before_relaxation": {"source": "a calculated one from the Alexandria database", "space_group": "Pmmn", "origin_choice": 2, "cell": {"a": 4.305, "b": 12.682, "c": 9.467}, "sites": [["Ca", "2a", 0.25, 0.25, 0.242], ["Ca", "4e", 0.25, 0.5548, 0.2491], ["Pt", "2a", 0.25, 0.25, 0.7072], ["Pt", "4e", 0.25, 0.1349, 0.9615], ["Pt", "4e", 0.25, 0.5919, 0.6351], ["Zn", "2b", 0.25, 0.75, 0.064], ["Zn", "2b", 0.25, 0.75, 0.4606], ["Zn", "4e", 0.25, 0.0983, 0.5196], ["Zn", "4e", 0.25, 0.5684, 0.9103]]}}, "values": {"formation_energy_eV_per_atom": -0.758, "energy_above_hull_meV_per_atom": 27, "cohesive_energy_eV_per_atom": 3.86, "band_gap_eV": 0.0, "states_at_fermi_level_per_eV_per_atom": 0.37, "unenhanced_sommerfeld_coefficient_mJ_per_K2_per_mol_of_atoms": 0.87, "density_g_per_cm3": 9.85, "volume_Å3_per_atom": 17.92, "magnetic_order": "none", "formation_energy_with_spin_orbit_eV_per_atom": -0.729, "band_gap_with_spin_orbit_eV": 0.0, "states_at_fermi_level_with_spin_orbit_per_eV_per_atom": 0.37, "dimensions_of_bonding": 3, "is_polar": false, "nearest_neighbours_Å": {"Pt–Zn": 2.56, "Ca–Pt": 3.0, "Ca–Zn": 3.01}, "neighbours": {"Ca1": "6 Pt (2 at 3.00 and 4 at 3.16 Å) and 10 Zn at 3.22 to 3.59 Å", "Ca2": "8 Zn at 3.01 to 3.19 Å and 6 Pt (2 at 3.01, 2 at 3.07 and 2 at 3.28 Å)", "Pt1": "6 Zn (2 at 2.58, 2 at 2.65 and 2 at 2.99 Å), 2 Pt at 2.79 Å and 4 Ca at 3.28 Å", "Pt2": "5 Zn (4 at 2.58 and 1 at 2.62 Å), 2 Pt at 2.79 and 2.91 Å and 3 Ca (1 at 3.00 and 2 at 3.07 Å)", "Pt3": "5 Zn at 2.56 to 2.62 Å and 4 Ca (2 at 3.01 and 2 at 3.16 Å)", "Zn1": "6 Pt (4 at 2.58 and 2 at 2.99 Å), 2 Zn at 2.73 Å and 4 Ca (2 at 3.01 and 2 at 3.59 Å)", "Zn2": "4 Pt (2 at 2.57 and 2 at 2.65 Å), 4 Zn at 2.86 Å and 4 Ca (2 at 3.18 and 2 at 3.46 Å)", "Zn3": "4 Pt (2 at 2.56, 1 at 2.58 and 1 at 2.62 Å), 2 Zn at 2.86 Å and 4 Ca (2 at 3.07, 1 at 3.19 and 1 at 3.22 Å)", "Zn4": "4 Pt (2 at 2.58, 1 at 2.61 and 1 at 2.62 Å), 1 Zn at 2.73 Å and 5 Ca (2 at 3.03, 1 at 3.17 and 2 at 3.45 Å) [2 more Zn at 3.19 Å]"}, "shortest_distances_of_other_pairs_Å": {"Ca–Ca": 3.87}, "lowest_mixture_of_other_formulas": [{"formula": "CaPt2Zn3", "space_group": "P6/mmm", "share_of_atoms": 0.643, "formation_energy_eV_per_atom": -0.729, "structure_is_by_analogy": true}, {"formula": "CaPtZn", "space_group": "Pnma", "share_of_atoms": 0.214, "formation_energy_eV_per_atom": -0.862, "structure_is_by_analogy": true}, {"formula": "CaPt2Zn", "space_group": "R-3m", "share_of_atoms": 0.143, "formation_energy_eV_per_atom": -0.917, "structure_is_by_analogy": true}], "energy_above_that_mixture_meV_per_atom": 27}, "notes_on_the_results": {"notes": ["No lower state came from starting with parallel or opposed spins."]}, "run_times": {"relaxation_and_ground_state": ["The learned potential PET-MAD, first guess at the structure, which DFT may not use (28 atoms): 14 s on 4 vCPUs (Intel Xeon).", "Our DFT code, r²SCAN single point (28 atoms, 20 k-points, spin-polarised): 67 s on 4 vCPUs (Intel Xeon).", "Our DFT code, r²SCAN single point, 13 runs: from 8 s (28 atoms, 90 k-points, light settings) to 71 s (28 atoms, 72 k-points, spin-polarised, light settings) on 16 vCPUs, summing to 8.5 min.", "Our DFT code, r²SCAN relaxation (28 atoms, 84 k-points, 5 steps): 53 s on 16 vCPUs (Intel Xeon).", "Our DFT code, r²SCAN single point with band energies (28 atoms, 135 k-points, bands at 117 k-points): 99 s on 16 vCPUs (Intel Xeon).", "Our DFT code, r²SCAN single point with density of states (28 atoms, 63 k-points, 504-point k-mesh for the density of states): 77 s on 16 vCPUs (Intel Xeon).", "Our DFT code, r²SCAN+SOC single point with density of states (28 atoms, 63 k-points, 504-point k-mesh for the density of states): 3.0 min on 16 vCPUs (Intel Xeon).", "Together these used 4.2 vCPU-hours."]}}